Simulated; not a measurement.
{"formula": "La8FeRh2", "space_group": "C2/m", "property": "electric field gradients and quadrupole couplings", "method": {"name": "r²SCAN", "program": "dft", "known_error": "These runs use the DFT code's usual PAW data, as the ground state did."}, "notes": ["The gradients are for atoms at rest. Vzz is the tensor's principal value of largest size. A coupling is the size of eQVzz/h, for the isotope's tabulated quadrupole moment Q (Stone, IAEA, INDC(NDS)-0833, 2021). A site's number counts its element's sites in the structure's order.", "The gradients are those of the magnetic state, whose order, uneven filling of the orbitals or slight distortion can give a site a gradient or an asymmetry that the structure's symmetry forbids. Where it makes a site's atoms differ, the largest is given. An NQR line leaves out the hyperfine field of that order, which would split it.", "The remaining notes are on the crystal's structure and ground state.", "r²SCAN puts the magnetic metals Cr, Fe and Co too low in energy beside many of their compounds, so one that has been made can seem unstable, most of all where that element is among its competing phases.", "r²SCAN can give a metal moments that are too large, or that the real one lacks, and can choose the wrong order."], "caution": "Some of these results are doubtful; see the notes after them.", "structure": {"cell": {"a": 13.38, "b": 7.27, "c": 7.416, "beta": 91.52}, "sites": [["La", "4i", 0.203, 0, 0.8891], ["La", "4i", 0.2919, 0, 0.4043], ["La", "8j", 0.0366, 0.2463, 0.2495], ["Fe", "2a", 0, 0, 0], ["Rh", "4i", 0.1167, 0, 0.553]], "relaxed_in": "r²SCAN", "starting_structure": "a calculated one from the Alexandria database"}, "values": {"sites": {"La1": {"Vzz_1e21_V_per_m2": 3.21, "asymmetry": 0.63, "Vzz_axis": "towards a neighbouring Rh", "isotope": "139La", "quadrupole_coupling_size_MHz": 16.0, "highest_NQR_line_MHz": 3.28}, "La2": {"Vzz_1e21_V_per_m2": -9.95, "asymmetry": 0.37, "Vzz_axis": "along b", "isotope": "139La", "quadrupole_coupling_size_MHz": 49.6, "highest_NQR_line_MHz": 10.5}, "La3": {"Vzz_1e21_V_per_m2": 11.5, "asymmetry": 0.45, "Vzz_axis": "at 19° to its shortest bond (to Fe)", "isotope": "139La", "quadrupole_coupling_size_MHz": 57.3, "highest_NQR_line_MHz": 12.0}, "Fe": {"Vzz_1e21_V_per_m2": -4.63, "asymmetry": 0.25}, "Rh": {"Vzz_1e21_V_per_m2": -15.0, "asymmetry": 0.52}}}, "ground_state": {"method": "r²SCAN", "program": "dft", "energy_above_hull_meV_per_atom": 142, "magnetic_order": "antiferromagnetic"}, "notes_on_the_results": {"notes": ["At Fe and Rh, a coarser mesh of k-points may change the gradient by up to a quarter, or by 0.04 × 10²¹ V/m² where it is small."]}, "run_times": {"this_property": ["r²SCAN single point with electric field gradients (22 atoms, 288 k-points, spin-polarised): 7.5 min on 16 vCPUs (Intel Xeon).", "r²SCAN single point with electric field gradients on a coarser k-mesh as a check (22 atoms, 128 k-points, spin-polarised): 3.9 min on 16 vCPUs (Intel Xeon).", "Together these used 3.0 vCPU-hours."]}}